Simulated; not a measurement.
{"formula": "BiSiSe3", "space_group": "R-3", "property": "point defect", "of": {"defect": "Sb on Se's site"}, "method": {"name": "r²SCAN+rVV10 supercell at one k-point, searched from several starting structures in PBEsol, corrected for its size, and set against HSE06's band edges", "program": "VASP 6.6.1, with our DFT code for the band edges and the permittivity, and pydefect 0.10.1 for the correction", "known_error": "Twenty-four acceptors' levels were 0.26 eV from measured ones on average, and mostly too deep; formation energies were 0.5 eV off for Schottky and Frenkel pairs, nearly all in halides, and a like calculation of neutral oxygen vacancies was 0.8 eV off."}, "notes": ["Charges from +1 to −1 were calculated, in a supercell of 50 atoms whose images lie 10.4 Å apart. There, at one mean-value k-point, away from Γ, VASP relaxed nine defect structures with PBEsol, and then, with r²SCAN+rVV10, the best at each charge that the defect held. A relaxation stops, often at its first step in the second functional, once it is predicted to gain under 4 meV more in the first or 8 meV in the second, and that gain is counted. One that runs out of steps may have up to 50 meV left. The size correction (after Kumagai and Oba) uses a static permittivity of 7 to 29 by axis.", "The remaining notes are on the crystal's structure and ground state.", "The ground state's two gaps alone don't show whether spin–orbit coupling has inverted the bands.", "Without spin–orbit coupling, the gap in r²SCAN+rVV10 of a compound of Pb, Bi or Po can be far wider than the real one, as it is in PbTe and Bi₂Te₃.", "With spin–orbit coupling a gap in r²SCAN+rVV10 is usually too narrow, unless the bands are inverted, so it needn't be nearer the real one than the gap without."], "caution": "Some of these results are doubtful; see the notes after them.", "structure": {"cell": {"a": 6.797, "c": 20.546}, "sites": [["Bi", "6c", 0, 0, 0.1671], ["Si", "6c", 0, 0, 0.4442], ["Se", "18f", 0.0018, 0.3207, 0.5908]], "relaxed_in": "r²SCAN+rVV10", "starting_structure": "a guess, made by putting other elements into another crystal's structure, and relaxing or resizing it with learned potentials"}, "values": {"host_band_gap_eV": 1.3, "stable_charges": [1, -1], "further_charges_may_be_stable": true, "transition_levels": [{"charges": "+1/-1", "above_valence_band_eV": 0.05, "below_conduction_band_eV": 1.25}], "formation_energy_with_fermi_level_at_valence_band_top_eV": {"+1": 0.92, "-1": 1.01}, "formation_energy_with_fermi_level_in_mid_gap_eV": 0.36, "growth_for_these_energies": {"favours_the_defect": "most", "chemical_potentials_from_elements_at_0_K_eV": {"Sb": 0.0, "Se": -0.8}, "in_equilibrium_with": ["elemental Bi", "elemental Sb", "elemental Si"]}}, "ground_state": {"method": "r²SCAN+rVV10", "program": "our DFT code", "energy_above_hull_meV_per_atom": 0, "magnetic_order": "none"}, "notes_on_the_results": {"notes": ["Aligned by the mean electrostatic potential, HSE06's valence-band top lies 0.16 eV below r²SCAN+rVV10's, and its conduction-band bottom 0.10 eV above r²SCAN+rVV10's, whose gap is 1.04 eV with the supercell's settings. These values leave out spin–orbit coupling, which narrows the ground state's gap by 0.52 eV. Unless it is said below, a deep level stays put while those edges move, so its depth changes by that edge's shift.", "The level (+1/−1) is where those two charges cross, but the charge 0 may be stable between them, since the search for a trapped hole found only one that has at most a quarter of its orbital on any one atom, and whose depth this method can't give. The charge of +1 may not be stable at all, since the state at a charge of 0 may lie lower.", "At a charge of −1, it has 1 Si at 2.55 Å and 2 Bi at 2.97 to 3.00 Å, where Se had 1 Si at 2.29 Å and 2 Bi at 2.97 Å, and lies 0.3 Å off the site. At a charge of +1, it has 1 Si at 2.60 Å and 1 Se at 2.72 Å, where Se had 1 Si at 2.29 Å, and lies 0.7 Å off the site.", "These further numbers aren't settled. A state at a charge of 0 isn't counted, since a carrier might trap itself more deeply. If it is counted, then by r²SCAN+rVV10's own states, at +1, 0 and −1, (0/−1) lies 0.10 eV inside the valence band. A carrier in a wide orbital is counted from its band edge there, and moves with it from r²SCAN to HSE06. The energy of a hole in a wide orbital depends on the cell. At its one k-point, the perfect crystal's highest filled level lies 0.49 eV below the valence-band top. At a charge of 0 the search for a trapped hole found one that is bound by 0.10 eV, but only 21% of it lies on its leading atom. The distortion that traps the hole costs 0.25 eV, so that its light would peak at 0.95 eV.", "With the Fermi level less than 0.29 eV below the conduction-band bottom its energy is below zero, so it would form until it had pushed the Fermi level back.", "The level (+1/−1) lies so near the valence-band top that the charge +1 may not be stable. Only the nearest neighbours are listed, so longer bonds may be left out."]}, "run_times": {"this_property": ["Our DFT code, r²SCAN single point, 2 runs (10 atoms): 10 s (50 k-points) and 22 s (196 k-points) on 4 vCPUs (Intel Xeon).", "Our DFT code, r²SCAN single point with band energies, 2 runs (10 atoms, 50 k-points): 9 s (bands at 3 k-points) and 19 s (bands at 36 k-points) on 4 vCPUs.", "Our DFT code, HSE06 single point with band energies (10 atoms, 4×4×4 k-mesh, bands at 1 k-point): 2.0 min on 16 vCPUs (Intel Xeon).", "Our DFT code, r²SCAN single point with band energies (10 atoms, 81 k-points, bands at 4 k-points): 10 s on 4 vCPUs (Intel Xeon).", "Our DFT code, r²SCAN DFPT Γ-point phonons, permittivity and Born charges with their ground state (10 atoms, 98 k-points, further k-points of its own for the field's response): 97 s on 16 vCPUs (Intel Xeon).", "pydefect, finite-size charge corrections, 36 runs: 2 to 5 s each on 4 vCPUs, summing to 2.0 min.", "Its runs, timed or not, include those on the perfect crystal, and any on an element, but not those behind its hull of competing phases."]}}